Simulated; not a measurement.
{"formula": "SiTeS", "space_group": "P2_1/c", "property": "refractive index and optical absorption", "method": {"name": "r²SCAN+rVV10 by independent particles, moved to HSE06's gap, without excitons, local fields, phonons or spin–orbit coupling", "program": "dft", "known_error": "In our tests on 54 crystals with direct gaps over 1.2 eV, it missed the refractive index measured below the gap by 3% on average, while Abbe numbers were about a quarter too high, and absorption near the edge was often only half the measured."}, "notes": ["Local fields would lower the index and the absorption most for light polarised perpendicular to its layers. In our tests on four layered semiconductors, that index less the one within the layers was 0.2 to 0.6 too high, so a large birefringence may be half the real one, and a small one many times too small or of the wrong sign. If p, d or f levels of Te form a band edge, spin–orbit coupling mixes them, which can brighten a weak or forbidden transition, though not one that parity forbids, and can shrink the spread between polarisations.", "The onsets share the error of HSE06's gap. In our tests on 150 semiconductors to which it gave 1 to 4 eV, HSE06 missed the measured gap by 0.3 eV on average, and was up to about 1 eV too narrow in ionic ones.", "Coordinates of k are in the reciprocal axes of the conventional cell.", "The remaining notes are on the crystal's structure and ground state.", "The gap in r²SCAN+rVV10 is typically 20 to 30% too narrow, by our tests."], "caution": "The crystal's structure or ground state is in some doubt; see the notes after the results.", "structure": {"cell": {"a": 7.453, "b": 7.689, "c": 6.668, "beta": 113.81}, "sites": [["Si", "4e", 0.1302, 0.1245, 0.1345], ["Te", "4e", 0.2852, 0.1142, 0.5475], ["S", "4e", 0.1845, 0.6217, 0.5176]], "relaxed_in": "r²SCAN+rVV10", "starting_structure": "a calculated one, made by putting other elements into a structure from the Materials Project or the Crystallography Open Database and relaxing it with the learned potential PET-OMat"}, "values": {"refractive_index_at_long_wavelengths": 2.47, "electronic_permittivity": 6.1, "refractive_index_at_589_nm": 2.66, "refractive_index_at_589_nm_by_polarisation": {"nearly perpendicular to the bc plane": 2.48, "along b": 2.65, "at 10° from c": 2.84}, "birefringence_at_long_wavelengths": 0.267, "birefringence_at_589_nm": 0.36, "abbe_number": 8.8, "onset_of_direct_absorption_at_1_per_μm_eV": 2.81, "onset_above_band_gap_eV": 0.14, "onset_of_direct_absorption_at_10_per_μm_eV": 3.11, "direct_absorption_at_589_nm_per_μm": 0, "efficiency_of_an_ideal_solar_cell_0.5_μm_thick_by_direct_absorption_percent": 6.5}, "ground_state": {"method": "r²SCAN+rVV10", "program": "dft", "energy_above_hull_meV_per_atom": 28, "magnetic_order": "none"}, "notes_on_the_results": {"notes": ["Every transition is moved up by 0.52 eV, which makes the least direct gap 2.75 eV, as in HSE06. The band gap in HSE06 is 2.68 eV, and without phonons nothing is absorbed between the two.", "The transition across r²SCAN+rVV10's least direct gap, at a point near k = (0.35, 0.08, −0.54), is weak: its Kane energy 2|p|²/m is 0.04 eV, as a mean over polarisations. The first transition at that point whose mean Kane energy is 1 eV or more lies 1.32 eV higher.", "Some polarisation reaches 1 per μm at 2.78 eV, and at 3.00 eV all of them do, a spread of 0.23 eV.", "Up to 10 eV, the mean ε₂, smoothed, has peaks of 6.7 at 4.3 eV and 9.5 at 5.7 eV.", "Sunlight (AM1.5G) offers 4.2 mA/cm² above the band gap of 2.68 eV, of which a film 500 nm thick on a mirror, with no reflection at its front, absorbs 3.0. With only the radiative loss of a perfect absorber with that gap, a film's efficiency would be 6.5%.", "The remaining notes are on the crystal's structure and ground state.", "The crystal's relaxation moved far from the starting structure."]}, "run_times": {"this_property": ["HSE06 single point with band energies (12 atoms, 36 k-points, bands at 3 k-points): 2.0 min on 16 vCPUs (AMD EPYC).", "r²SCAN+rVV10 single point with independent-particle optics, 2 runs (12 atoms, 48 k-points): 29 s (1 k-point for the optics, 23 empty bands) and 6.1 min (62 empty bands) on 4 vCPUs (AMD EPYC).", "Together these used 58 vCPU-minutes."]}}